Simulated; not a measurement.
{"formula": "CrMo2Te2Se4", "space_group": "Pc", "property": "Bader charges", "method": {"name": "r²SCAN+rVV10, with Bader's analysis of the density", "program": "our DFT code", "known_error": "In our tests on over 100 crystals, our DFT code's and VASP's mean charges of an element differed by 0.01 e in the median, and by about 0.3 e at most, in perchlorates, where our DFT code's match a calculation with all the electrons."}, "notes": ["A Bader charge is not an oxidation state: in a salt it's usually smaller, and in an alloy it also counts how the atoms share the space.", "Our own script averages the atoms' charges, and gives any maximum of the density on a bond between two like atoms of a non-metal or metalloid to those atoms.", "Electrons between the atoms, as in an electride, count as an atom's unless the density has a maximum there.", "The values leave out spin–orbit coupling.", "The remaining notes are on the crystal's structure and ground state.", "r²SCAN+rVV10 can give a metal moments that are too large, or that the real one lacks, and can choose the wrong order."], "caution": "The crystal's structure or ground state is in some doubt; see the notes after the results.", "values": {"mean_charges_e": {"Cr": 0.84, "Mo": 1.08, "Te": -0.41, "Se": -0.55}, "mean_basin_volumes_Å3": {"Cr": 11.8, "Mo": 14.2, "Te": 30.1, "Se": 24.9}}, "structure": {"cell": {"a": 20.439, "b": 3.38, "c": 5.821, "beta": 95.53}, "sites": [["Cr", "2a", 0, 0.2429, 0], ["Mo", "2a", 0.3399, 0.2501, 0.4462], ["Mo", "2a", 0.6587, 0.25, 0.2197], ["Te", "2a", 0.0908, 0.2503, 0.3654], ["Te", "2a", 0.9093, 0.2501, 0.3039], ["Se", "2a", 0.2594, 0.25, 0.0853], ["Se", "2a", 0.4203, 0.25, 0.1397], ["Se", "2a", 0.5783, 0.25, 0.5262], ["Se", "2a", 0.7391, 0.2499, 0.5806]], "relaxed_in": "r²SCAN+rVV10", "starting_structure": "a calculated one from the Alexandria database"}, "ground_state": {"method": "r²SCAN+rVV10", "program": "our DFT code", "energy_above_hull_meV_per_atom": 78, "magnetic_order": "antiferromagnetic"}, "notes_on_the_results": {"notes": ["The remaining notes are on the crystal's structure and ground state.", "The crystal's structure is within 0.1 Å of space group R3m.", "The crystal's relaxation began in space group P3m1 with 9 atoms in the primitive cell, and didn't keep that symmetry.", "The ground state's bands, in r²SCAN+rVV10, touch or overlap only slightly, and that functional can close a real gap."]}, "run_times": {"this_property": ["Our DFT code, r²SCAN+rVV10 single point with Bader charges (36 atoms, 112 k-points, spin-polarised): 6.2 min on 16 vCPUs (AMD EPYC)."]}}